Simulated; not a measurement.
{"formula": "Li3Pm2YS6", "space_group": "C2/m", "property": "band gap", "method": {"name": "HSE06, without phonons or spin–orbit coupling", "program": "our DFT code", "known_error": "In our tests on six semiconductors with 4f electrons in the core, HSE06's gap was narrower than the measured one, mostly an edge of absorption, by 0.35 eV on average and by up to 0.6."}, "notes": ["Real 4f levels can lie within the gap, and absorb light below it.", "Coordinates of k are in the reciprocal axes of the conventional cell.", "The remaining notes are on the crystal's structure and ground state.", "Pm is calculated as trivalent, with its 4f electrons held in the core, so their moment and levels are left out. Its PAW file is pslibrary's, regenerated with an added f projector that was set by agreement with VASP."], "structure": {"cell": {"a": 6.906, "b": 11.975, "c": 6.611, "beta": 110.25}, "sites": [["Li", "2a", 0, 0, 0], ["Li", "4g", 0, 0.3397, 0], ["Pm", "4h", 0, 0.1671, 0.5], ["Y", "2d", 0, 0.5, 0.5], ["S", "4i", 0.2571, 0, 0.7521], ["S", "8j", 0.247, 0.3371, 0.7533]], "relaxed_in": "r²SCAN", "starting_structure": "a calculated one from the Alexandria database"}, "values": {"band_gap_eV": 2.74, "gap_type": "indirect", "valence_top_at": "Γ", "conduction_bottom_at": "zone-boundary point k = (0, 1, 0)", "least_direct_gap_eV": 3.2, "least_direct_gap_at": "zone-boundary point k = (0.5, 0.5, −0.5)"}, "ground_state": {"method": "r²SCAN", "program": "our DFT code", "energy_above_hull_meV_per_atom": 4, "band_gap_eV": 2.22, "magnetic_order_without_4f_moments": "none"}, "run_times": {"this_property": ["Our DFT code, HSE06 single point with band energies (12 atoms, 36 k-points, bands at 3 k-points): 69 s on 16 vCPUs (Intel Xeon)."]}}